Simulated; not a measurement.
{"formula": "Nb3Fe2", "space_group": "P4/mmm", "property": "plasma frequency and Fermi velocity", "method": {"name": "r²SCAN", "program": "The DFT code and BoltzTraP2 26.3.1", "known_error": "In our tests on 28 metals, its plasma frequencies missed the measured ones by 13% in the median and were mostly too high, most of all in the magnets Fe and FeSn, at 1.7 and 2.6 times the measured."}, "notes": ["BoltzTraP2 interpolated the bands from 840 irreducible k-points. The sums over the Fermi surface are at 300 K, without spin–orbit coupling. The plasma frequency is Drude's, unscreened. All electrons are taken to have one mean free path λ, which isn't calculated. Correlations that make electrons heavier are left out.", "These are the figures of the magnetic order that is given, and can change much with that order.", "The remaining notes are on the crystal's structure and ground state.", "r²SCAN puts the magnetic metals Cr, Fe and Co too low in energy beside many of their compounds, so one that has been made can seem unstable, most of all where that element is among its competing phases.", "r²SCAN can give a metal moments that are too large, or that the real one lacks, and can choose the wrong order."], "caution": "The crystal's structure or ground state is in some doubt; see the notes after the results.", "values": {"plasma_frequency_eV": 4.57, "rms_fermi_velocity_1e5_m_per_s": 3.92, "resistivity_times_mean_free_path_1e-16_ohm_m2": 10.5, "lowest_plasma_frequency_eV": 3.43, "highest_plasma_frequency_eV": 5.05, "resistivity_times_mean_free_path_along_best_axis_1e-16_ohm_m2": 8.61, "resistivity_times_mean_free_path_along_worst_axis_1e-16_ohm_m2": 18.5, "spin_polarisation_of_current_percent": -4}, "structure": {"cell": {"a": 3.136, "c": 15.669}, "sites": [["Nb", "1a", 0, 0, 0], ["Nb", "1d", 0.5, 0.5, 0.5], ["Nb", "2g", 0, 0, 0.193], ["Nb", "2g", 0, 0, 0.3889], ["Fe", "2h", 0.5, 0.5, 0.0972], ["Fe", "2h", 0.5, 0.5, 0.2927]], "relaxed_in": "r²SCAN", "starting_structure": "a guess, made by putting other elements into a known structure and scaling its cell"}, "ground_state": {"method": "r²SCAN", "program": "dft", "energy_above_hull_meV_per_atom": 94, "magnetic_order": "ferromagnetic", "kind_of_order_is_decided_in_this_method": false}, "notes_on_the_results": {"notes": ["The plasma frequency is 5.05 eV in the ab plane and 3.43 along c, with a root mean square of 4.57.", "The resistivity times λ is 8.61 × 10⁻¹⁶ Ω m² in the ab plane and 18.5 along c, with a harmonic mean of 10.5.", "The mean plasma frequency is 3.18 eV for the majority spin and 3.29 eV for the minority spin, which add in squares. In these sums the two spins have 0.59 and 0.22 states per eV and atom, with root-mean-square velocities of 3.18 and 5.43 × 10⁵ m/s. With one relaxation time, the current's spin polarisation is 4%, in favour of the minority spin.", "The remaining notes are on the crystal's structure and ground state.", "Another structure of this formula, one built by analogy with a form of Nb₃Os₂, in space group Cmm2, lies 54 meV per atom below the crystal.", "The magnetic order is undecided, since the lowest states are too close to rank with confidence."]}, "run_times": {"this_property": ["r²SCAN single point with band energies, 8 runs (10 atoms, 576 k-points, spin-polarised): from 15 s (bands at 63 k-points) to 36 s (bands at 320 k-points) on 16 vCPUs (AMD EPYC), summing to 3.3 min.", "BoltzTraP2, band interpolation and Boltzmann transport, 4 runs (10 atoms): from 10 s (23 bands, 330 irreducible k-points) to 12 s (22 bands, 840 irreducible k-points) on 4 vCPUs (AMD EPYC), summing to 44 s.", "Together these used 55 vCPU-minutes."]}}